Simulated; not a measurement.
{"formula": "SrLaAsTe", "space_group": "R3m", "property": "band gap under pressure", "method": {"name": "r²SCAN+rVV10, from cells of slightly less and more volume with the shape and atoms relaxed, at 0 K", "program": "dft", "known_error": "In our tests of r²SCAN on nine mostly stiff crystals without moments, the gap's dE/d ln V was on average 1.0 eV from the measured one and its dE/dP 7 meV per GPa, though a soft crystal's error per GPa can be many times that."}, "notes": ["The slopes leave out spin–orbit coupling, which can change them.", "The remaining notes are on the crystal's structure and ground state.", "Without spin–orbit coupling, a narrow gap in r²SCAN+rVV10 of a compound of Sb, Te, Hg or Tl can be too wide as well as too narrow.", "With spin–orbit coupling a gap in r²SCAN+rVV10 is usually too narrow, so it needn't be nearer the real one than the gap without."], "values": {"gap_slope_with_pressure_meV_per_GPa": -46.1, "gap_slope_with_log_volume_eV": 2.31, "least_direct_gap_slope_with_log_volume_eV": 2.24, "hydrostatic_bulk_modulus_GPa": 50.1}, "structure": {"cell": {"a": 4.511, "c": 22.513}, "sites": [["Sr", "3a", 0, 0, 0], ["La", "3a", 0, 0, 0.4833], ["As", "3a", 0, 0, 0.7485], ["Te", "3a", 0, 0, 0.241]], "relaxed_in": "r²SCAN+rVV10", "starting_structure": "a calculated one from the Alexandria database"}, "ground_state": {"method": "r²SCAN+rVV10", "program": "dft", "energy_above_hull_meV_per_atom": 73, "band_gap_eV": 1.11, "band_gap_with_spin_orbit_eV": 0.94, "magnetic_order": "none"}, "notes_on_the_results": {"notes": ["With 2% less and more volume (steps of 0.02 in ln V), and the shape and atoms relaxed, the pressure changes by +1.04 and −0.96 GPa, which is a bulk modulus of 50.1 GPa. Each 1% of volume changes a by 0.32% and c by 0.35%.", "The r²SCAN+rVV10 gap changes by −47 meV when squeezed and by +45 meV when stretched, so dE/d ln V is 2.31 eV and dE/dP is −46.1 meV per GPa.", "The least direct gap changes by −46 meV when squeezed and by +43 meV when stretched, so its dE/d ln V is 2.24 eV and its dE/dP is −44.6 meV per GPa."]}, "run_times": {"this_property": ["r²SCAN+rVV10 relaxation in a fixed cell, 5 runs (4 atoms, 256 k-points): from 14 s (1 step) to 21 s (4 steps) on 4 vCPUs (AMD EPYC), summing to 80 s.", "r²SCAN+rVV10 single point with band energies, 3 runs (4 atoms, 64 k-points, bands at 39 k-points): 6 to 11 s each on 4 vCPUs (AMD EPYC), summing to 25 s.", "Together these used 7.0 vCPU-minutes."]}}